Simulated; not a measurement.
{"material": "amorphous Ge₂₉Sb₂₇S₂₈Se₁₆", "family": "selector and phase-change alloys", "design": {"base": "Ge", "second": "Se", "second_percent": 16, "third": "Sb", "third_percent": 27, "fourth": "S", "fourth_percent": 28}, "nominal_atomic_percent": {"Ge": 29.0, "S": 28.0, "Sb": 27.0, "Se": 16.0}, "method": "A learned potential (a NEP) cooled 6 melts of about 100 atoms (starting temperature 1200 K) at 0.7 K/ps, under 0.3 GPa, and another, PET-MAD, annealed them. r²SCAN+rVV10 then relaxed each glass's atoms and volume at 0 K. The melts were cooled under a load, which was chosen to bring six trial glasses near their measured densities. So fast a quench leaves more disorder than a real glass has, and the composition may really crystallise or unmix. The cells were relaxed in r²SCAN+rVV10 at one k-point, without spin, first by VASP and then more tightly by our DFT code, which moved a cell's atoms by up to 0.13 Å. The density, the neighbours, the spectrum and HSE06's levels are our DFT code's, of the cells as it left them. The moduli, the formation energy and any dielectric constant are VASP's, of the cells as VASP had left them. A cell counts as relaxed if no force is over 0.15 eV/Å. A learned potential proposes how the ions follow a strain or a field, and directions in which it slides are pinned. That can leave one cell's modulus a fifth too high. The moduli are Voigt's averages, an upper bound. Neighbours are counted within 0.4 Å of the sum of their covalent radii but not across four-membered rings, and their means are over the atoms. The mean bond length averages each kind of bond's median. The formation energy is from the elements' crystals and molecules, whose runs had their own cutoff and k-meshes, with no correction. The electrons' responses are plain r²SCAN's. The spectrum is our DFT code's, of independent electrons on a 2×2×2 mesh, with the empty bands raised by HSE06's shift. Tauc's line is fitted where α is 100,000 to 400,000 per cm. The index is at 1550 nm, from that spectrum alone. The index leaves out the defects' absorption, below the Tauc gap or under 0.25 eV in r²SCAN. A nearly gapless cell's index can be a fifth from the others'. In plain r²SCAN the mean gap of the cells is 0.55 eV at Γ, but 0.28 eV on the spectrum's mesh, so a gap at Γ can overstate a cell's band gap.", "check_against_measurements": {"summary": "Against measurements on chalcogenide films and glasses, this method's mean error, and its root-mean-square error in a change, were: density 3% low and 4% (32 cases, and 1 with no value); Young's modulus 14% low and 20% (32 cases); index 7% high and 11% (18 cases); dielectric constant κ 4% high and 24% (8 cases, and 2 with no value); Tauc gap 22% low and 29% (27 cases). Over amorphous materials of all sorts, they were 1% high and 2% for 50 bond lengths, and 1% high and 13% for 53 coordination numbers. Between like materials the Tauc gap did no better than predicting no change. There were too few cases to judge dielectric constant κ. No formation energy or thermal conductivity was compared. The check didn't have our DFT code's relaxation, spectra and levels, so the errors with those are untested.", "properties": {"density": {"bar": "met", "least_change_taken_as_resolved": "10%"}, "Young's modulus": {"bar": "missed, with an error in a change of 20%, against a bar of 13% and 44% for predicting no change", "least_change_taken_as_resolved": "22%"}, "refractive index": {"bar": "missed, with an error in a change of 11%, against a bar of 3.5% and 22% for predicting no change", "least_change_taken_as_resolved": "13%"}, "mean bond length": {"bar": "missed, with an error in a change of 2.7% among films, against a bar of 2% and 22% for predicting no change", "least_change_taken_as_resolved": "4%"}, "mean coordination number": {"bar": "missed, with an error in a change of 13% (15% among films), against a bar of 10% and 69% for predicting no change", "least_change_taken_as_resolved": "17%"}}, "failed": {"Tauc gap, between like materials": "an error in a change of 29%, against a bar of 9% and 24% for predicting no change"}}, "density_g_per_cm3": {"mean": 4.601, "standard_error": 0.011, "cells": 6}, "youngs_modulus_gpa": null, "refractive_index": {"mean": 3.817, "standard_error": 0.052, "cells": 6}, "static_dielectric_constant": {"mean": 21.499, "standard_error": 1.056, "cells": 3}, "tauc_gap_ev": {"mean": 0.609, "standard_error": 0.033, "cells": 6}, "mean_coordination": {"mean": 2.893, "standard_error": 0.02, "cells": 6}, "mean_bond_length_angstrom": {"mean": 2.511, "standard_error": 0.004, "cells": 6}, "formation_energy_ev_per_atom": {"mean": -0.104, "standard_error": 0.004, "cells": 6}, "reuss_lower_bound_on_youngs_modulus_gpa": null, "neighbours": {"Ge": {"Ge": {"number": 0.598, "median_distance_angstrom": 2.513}, "S": {"number": 1.546, "median_distance_angstrom": 2.271}, "Sb": {"number": 0.741, "median_distance_angstrom": 2.709}, "Se": {"number": 0.856, "median_distance_angstrom": 2.422}}, "S": {"Ge": {"number": 1.601, "median_distance_angstrom": 2.271}, "Sb": {"number": 0.512, "median_distance_angstrom": 2.5}}, "Sb": {"Ge": {"number": 0.796, "median_distance_angstrom": 2.709}, "S": {"number": 0.531, "median_distance_angstrom": 2.5}, "Sb": {"number": 1.358, "median_distance_angstrom": 2.899}, "Se": {"number": 0.451, "median_distance_angstrom": 2.658}}, "Se": {"Ge": {"number": 1.552, "median_distance_angstrom": 2.422}, "Sb": {"number": 0.76, "median_distance_angstrom": 2.658}}}, "spectrum": {"note": "Near and below the gap it includes the defect states that so fast a quench leaves. There one cell's transition can dominate, and so coarse a mesh can exaggerate it. Points that those lowest transitions dominate are left out.", "photon_energy_ev": [0.1, 1.1, 1.6, 2.1, 2.6, 3.1, 3.6], "epsilon_2": [0.0, 4.356, 7.11, 8.72, 10.01, 10.999, 11.627]}, "each_cells_hse06_gap_between_levels_at_gamma_ev": [0.936, 0.67, 0.699, 0.678, 0.814, 0.852], "hse06_shift_of_the_spectrum_ev": 0.303, "each_cells_refractive_index": [3.853, 3.871, 3.79, 3.77, 4.002, 3.616], "notes_on_the_results": {"why_null": "Values of youngs_modulus_gpa and reuss_lower_bound_on_youngs_modulus_gpa that aren't known to be sound are left out.", "remarks": ["Cell 2 gave no response to a field. As VASP had left it, its gap in r²SCAN is under 0.25 eV on the spectrum's finer mesh, which is too narrow for a finite field, and its response is left out.", "HSE06's highest filled and lowest empty levels at Γ may be a defect's.", "HSE06's shift is how much further apart it puts the six levels on each side of the gap, on average, than r²SCAN does.", "Tauc's line is fitted to the cells' mean r²SCAN spectrum of independent electrons, raised by HSE06's shift, where α is 100,000 to 400,000 cm⁻¹.", "The cells that have a spectrum have a mean density of 4.601 g/cm³.", "These cells' mean spectrum absorbs at the index's wavelength (α is about 40,000 cm⁻¹), so that figure is the real part."]}, "run_times": ["melt and quench on a learned NEP in LAMMPS, and an anneal on PET-MAD-S 1.6, 6 runs (97 to 103 atoms): 868 to 1,138 s each on 4 vCPUs (AMD EPYC, Intel Xeon).", "r²SCAN+rVV10 relaxation in our DFT code, 6 runs (97 to 103 atoms): 52 to 99 s each on 8 vCPUs (AMD EPYC).", "r²SCAN optical spectrum and HSE06 levels in our DFT code, 6 runs (97 to 103 atoms): 83 to 261 s each on 16 vCPUs (AMD EPYC, Intel Xeon)."]}